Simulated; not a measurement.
{"formula": "Ca2FeIr3Si4", "space_group": "P-4m2", "property": "magnetic ordering temperature, exchange couplings and magnons", "method": {"name": "r²SCAN linear response, with a classical Monte Carlo", "program": "The DFT code and UppASD 6.0.2"}, "notes": ["The spins are turned slightly, with all the electrons free to relax, and the energy is mapped on E = −Σ J e·e over pairs of unit vectors, so a positive J favours parallel spins.", "The Curie–Weiss temperature is much rougher than an ordering temperature, and can have the wrong sign where couplings compete.", "A coupling's neighbours are the number of such pairs that an atom of its first site has, on average.", "The values leave out spin–orbit coupling.", "The remaining notes are on the crystal's structure and ground state.", "r²SCAN puts the magnetic metals Cr, Fe and Co too low in energy beside many of their compounds, so one that has been made can seem unstable, most of all where that element is among its competing phases.", "r²SCAN can give a metal moments that are too large, or that the real one lacks, and can choose the wrong order."], "caution": "Some of these results are doubtful; see the notes after them.", "values": {"neel_temperature_K": 177, "mean_field_temperature_K": 259, "curie_weiss_temperature_K": -206, "model_keeps_the_order": true, "magnon_bandwidth_meV": 161, "fastest_magnon_speed_km_per_s": 54, "mean_spins_with_what_they_induce_μB": {"Fe": 1.63}, "chief_couplings": [{"pair": "Fe–Fe", "distance_Å": 4.08, "neighbours": 2, "spins": "parallel", "J_meV": 10.5}, {"pair": "Fe–Fe", "distance_Å": 4.08, "neighbours": 2, "spins": "opposed", "J_meV": -3.8}, {"pair": "Fe–Fe", "distance_Å": 5.76, "neighbours": 4, "spins": "opposed", "J_meV": -15.9}, {"pair": "Fe–Fe", "distance_Å": 8.15, "neighbours": 2, "spins": "parallel", "J_meV": -2.4}, {"pair": "Fe–Fe", "distance_Å": 8.15, "neighbours": 2, "spins": "parallel", "J_meV": 0.0}, {"pair": "Fe–Fe", "distance_Å": 9.11, "neighbours": 4, "spins": "parallel", "J_meV": 2.2}, {"pair": "Fe–Fe", "distance_Å": 9.11, "neighbours": 4, "spins": "opposed", "J_meV": 0.6}, {"pair": "Fe–Fe", "distance_Å": 9.97, "neighbours": 2, "spins": "parallel", "J_meV": 1.0}, {"pair": "Fe–Fe", "distance_Å": 10.77, "neighbours": 4, "spins": "parallel", "J_meV": 0.7}, {"pair": "Fe–Fe", "distance_Å": 10.77, "neighbours": 4, "spins": "opposed", "J_meV": 0.1}, {"pair": "Fe–Fe", "distance_Å": 11.52, "neighbours": 12, "spins": "67% opposed", "J_meV": -1.1}]}, "structure": {"cell": {"a": 4.076, "c": 9.97}, "sites": [["Ca", "2g", 0, 0.5, 0.2486], ["Fe", "1a", 0, 0, 0], ["Ir", "1b", 0.5, 0.5, 0], ["Ir", "2g", 0, 0.5, 0.6285], ["Si", "1c", 0.5, 0.5, 0.5], ["Si", "1d", 0, 0, 0.5], ["Si", "2g", 0, 0.5, 0.8756]], "relaxed_in": "r²SCAN", "starting_structure": "a calculated one from the Alexandria database"}, "ground_state": {"method": "r²SCAN", "program": "dft", "energy_above_hull_meV_per_atom": 81, "magnetic_order": "antiferromagnetic"}, "notes_on_the_results": {"notes": ["In this calculation it is a metal.", "All of one atom's couplings add up to: Fe +99.6 meV. In such a sum each counts as positive where it favours this order. The model fades them out between 12 and 24 Å, and each sum is of the faded ones, though the chief couplings are given whole. Pairs that the crystal's symmetry relates have different couplings in this order, which no Heisenberg model on a rigid lattice would give. One cause may be that the order strains the cell, so that the pairs' lengths differ from those listed by up to 0.05 Å. The couplings are therefore averaged for all but the magnons, and then add up to: Fe +67.0 meV. In the model, parallel spins lie 60 meV per spin above this order, with the structure held.", "In the model this order is stable against every small turn, so no spiral, canting or other order lies lower.", "The magnons are from linear spin-wave theory without anisotropy. The higher magnons would be broadened by the electrons' spin flips.", "The response is on a k-mesh of 360 points, with a smearing of 0.1 eV.", "A metal's distant couplings converge slowly. In our test on 142 metals of up to 16 atoms, by the force theorem, a k-mesh 1.5 times as fine, with the couplings faded out by 36 Å, changed the mean-field temperature by a median 1%. It changed those stiffnesses and magnon speeds that we would give as values by a median 3%, and one in ten by over 14%, and it reversed the order's stability against small turns in 9 of the metals.", "The remaining notes are on the crystal's structure and ground state.", "In its magnetic order, a distortion strains the crystal by up to 0.6% and shifts atoms by up to 0.02 Å, which is averaged out in the structure that is given."]}, "run_times": {"this_property": ["r²SCAN single point (20 atoms, 60 k-points, spin-polarised, light settings): 98 s on 4 vCPUs (Intel Xeon).", "r²SCAN single point with exchange couplings (20 atoms, 360 k-points, spin-polarised): 32 min on 16 vCPUs (Intel Xeon).", "UppASD, classical Heisenberg Monte Carlo temperature scan with the model's ground state and spin waves (2 spins and 360 couplings per cell, supercells of some thousands of spins): 4.0 min on 2 vCPUs (AMD EPYC).", "Together these used 8.9 vCPU-hours."]}}